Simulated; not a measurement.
{"material": "amorphous Al₅₇Si₃₆Ca₇ oxide", "nominal_atomic_percent": {"Al": 21.55, "Ca": 2.65, "O": 62.19, "Si": 13.61}, "how_its_cells_were_made": "The learned potential PET-MAD-S 1.6 cooled 6 melts of about 102 atoms (starting temperature 3700 to 4100 K) at 82 to 91 K/ps, with its pressure corrected to DFT's, to 45% of their starting temperature, and then to 300 K in a few ps. VASP, in r²SCAN+rVV10 without spin, then relaxed each glass's atoms and volume at 0 K. Springs kept the hot anions from pairing. So fast a quench leaves more disorder than a real glass has, and the composition may really crystallise or unmix.", "cell": "Number 3 of 6. One cell's values scatter about the glass's.", "atoms_in_the_cell": {"Al": 22, "Ca": 3, "O": 64, "Si": 14}, "structure": {"method": "A learned potential's quench, last relaxed in r²SCAN+rVV10 by our DFT code.", "cubic_cell_side_angstrom": 11.157, "positions_angstrom": {"Al": [[0.38, 10.83, 7.44], [3.4, 7.17, 6.95], [4.53, 10.83, 9.13], [7.17, 10.75, 8.84], [0.4, 4.12, 2.93], [0.19, 8.57, 0.58], [3.76, 4.27, 3.57], [10.81, 7.82, 8.6], [11.09, 4.39, 7.99], [8.13, 9.3, 0.23], [11.04, 1.61, 4.05], [10.52, 5.8, 10.36], [10.86, 7.39, 3.3], [3.74, 6.02, 10.02], [5.1, 2.3, 5.62], [5.49, 9.5, 6.74], [5.14, 9.52, 1.78], [1.36, 5.66, 5.27], [6.29, 4.85, 9.71], [6.02, 8.07, 10.35], [10.23, 10.55, 10.11], [6.52, 4.93, 5.26]], "Ca": [[3.09, 7.17, 1.62], [3.04, 10.83, 5.61], [3.8, 4.26, 7.52]], "O": [[0.77, 7.6, 7.26], [6.42, 9.44, 0.6], [10.35, 5.94, 8.58], [0.51, 4.7, 1.33], [6.79, 5.14, 0.14], [8.38, 10.35, 9.98], [5.08, 8.01, 2.64], [4.31, 10.57, 7.43], [10.4, 5.65, 3.62], [5.88, 0.89, 9.17], [0.84, 7.38, 4.73], [6.45, 6.63, 9.02], [2.16, 2.87, 0.39], [1.88, 4.71, 3.84], [10.19, 0.69, 7.09], [5.31, 9.84, 5.07], [2.48, 0.56, 1.59], [7.73, 7.61, 10.97], [4.6, 7.26, 10.91], [0.04, 9.76, 8.81], [3.15, 6.5, 8.49], [3.49, 9.42, 1.17], [4.6, 4.57, 9.55], [9.35, 5.76, 0.5], [7.25, 6.51, 2.19], [6.0, 5.27, 6.92], [8.0, 1.24, 8.19], [7.58, 7.39, 6.57], [10.25, 1.09, 9.7], [0.51, 4.41, 9.97], [9.28, 9.36, 5.72], [9.2, 8.4, 8.22], [8.26, 4.61, 5.2], [7.14, 3.43, 9.25], [3.43, 2.78, 2.74], [1.13, 9.98, 0.14], [10.96, 4.99, 6.02], [10.3, 3.28, 4.08], [9.86, 9.53, 0.5], [5.11, 7.78, 7.05], [0.83, 2.31, 2.63], [9.73, 8.7, 3.33], [2.55, 5.53, 0.05], [10.13, 0.15, 3.94], [3.33, 11.08, 10.28], [3.41, 2.19, 6.13], [6.04, 1.14, 4.84], [5.11, 3.86, 4.77], [5.37, 10.93, 2.72], [7.2, 9.88, 7.23], [6.16, 6.41, 4.49], [0.04, 7.46, 10.36], [2.83, 8.53, 6.0], [1.48, 3.5, 7.4], [1.78, 0.75, 7.54], [4.52, 5.56, 2.64], [1.1, 1.7, 5.26], [0.79, 9.96, 5.92], [0.75, 7.66, 1.95], [5.79, 2.62, 7.17], [9.86, 3.18, 8.0], [7.68, 10.36, 3.88], [5.79, 9.51, 9.29], [2.93, 5.79, 5.98]], "Si": [[9.66, 1.63, 8.28], [1.49, 4.32, 0.11], [5.79, 6.61, 2.96], [6.65, 2.18, 8.44], [6.15, 10.87, 4.11], [6.36, 6.75, 7.4], [1.83, 2.1, 6.64], [9.8, 4.66, 4.86], [8.41, 8.75, 6.92], [1.21, 8.42, 5.98], [2.6, 10.56, 0.45], [2.29, 2.12, 1.83], [9.24, 9.98, 4.19], [7.83, 6.19, 0.69]]}}, "density": {"method": "The volume that VASP's r²SCAN+rVV10 gave after the learned potential's quench.", "known_error": "It was 4% from the measured density (root mean square) in 45 oxide glasses and dense films.", "g_per_cm3": 2.55}, "thermal_conductivity": {"method": "Calculated by the harmonic theory of Allen and Feldman, in r²SCAN+rVV10 without spin, by our plane-wave PAW DFT code. That relaxed the cell's atoms again at its volume, to 0.003 eV/Å, and found its force constants by perturbation theory, at 500 eV and Γ. They were interpolated to 4×4×4 wavevectors, with the long-ranged forces of the Born charges. A mode's diffusivity sums its couplings to the others by the heat flux, and we gave that sum's delta function a Gaussian's standard deviation of 1.4 meV, which is four spacings of the lower half of the modes. The modes have Bose–Einstein statistics, and the structure is frozen at every temperature. Anharmonicity, the long free paths of sound waves, any electrons' heat and a film's interfaces are left out.", "known_error": "It usually reads low, and it failed its check on films. For about 55 bulk oxide glasses at room temperature, it gave a median 0.8 of the measured value, and 0.65 to 1.1 for eight in ten. About a quarter of those were measured as diffusivities, which we multiplied by our own heat capacities. For 19 oxide and nitride films the median was 0.8 too, but that range was 0.5 to 1.6, and it predicted the changes between one laboratory's films no better than assuming none. In–Zn and In–Ga–Zn oxides read 0.45 to 0.75, and no oxide of Hf or Zr could be checked. Other temperatures are nearly unchecked, and the cold values can be much lower still, as Si₃N₄'s was at 100 K.", "at_300_k_w_per_m_k": 0.97, "along_x_y_and_z_at_300_k_w_per_m_k": [1.1, 0.979, 0.835], "by_temperature_w_per_m_k": {"100 K": 0.444, "150 K": 0.647, "200 K": 0.791, "250 K": 0.894, "300 K": 0.97, "400 K": 1.07, "500 K": 1.13, "600 K": 1.17}}, "dielectric_response": {"method": "Perturbation theory in r²SCAN+rVV10 by our DFT code, on a shifted 2×2×2 mesh, with the ions' part from the harmonic modes at Γ. One soft mode can dominate that part in a cell.", "known_error": "These weren't themselves checked against measurements. In 356 oxide cells both constants were a median 2% above those of a method in VASP, whose static constant erred by about 25% against measured oxides. That one was 1.6 to 1.8 times too high for five of nine films with much La or Zr, and only 0.4 to 0.6 of the four highest measured constants, those of Nb₂O₅, SrTa₂O₆, LaLuO₃ and a bismuth borate.", "electronic_dielectric_constant": 2.41, "static_dielectric_constant": 5.66, "mean_born_charges_e": {"Al": 2.65, "Ca": 2.27, "O": -1.7, "Si": 3.09}}, "run_times": ["r²SCAN+rVV10 relaxation, perturbation theory with a field and Allen–Feldman sums in our DFT code (103 atoms): 503 s on 16 vCPUs (AMD EPYC)."]}